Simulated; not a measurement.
{"material": "amorphous Ca₀.₆Sr₀.₄O₁ on GaN", "family": "amorphous insulators on GaN and silicon carbide", "design": {"channel": "GaN", "host": "Ca", "guest": "Sr", "share": 0.4, "nitrogen": 0}, "what": "one cell of amorphous Ca₀.₆Sr₀.₄O₁", "formula": "Ca33Sr22O55", "method": "Quenched from the melt with the learned potential PET-MAD, which also gave the vibrations, and relaxed with its cell in r²SCAN (our DFT code). The gap with vibrations is from one snapshot, so its difference from the gap at rest is noisy. A gap is at Γ. It passes over one filled level for every 20 anions, and up to as many empty ones that are spread over fewer than ten atoms. Our DFT code is version 0.2.0, and VASP is version 6.6.1, in our patched build r10. PET-MAD gives forces in two ways, as the gradient of its energy and by a quicker direct prediction, which needn't agree with it. This cell was quenched with the gradient, and the glasses in the method's own check against measurements with the direct forces. The optical permittivity is from r²SCAN in VASP.", "check_against_measurements": {"summary": "Barriers for holes were compared with 18 photoemission values from three groups, mostly of simple oxides on GaN. A change of insulator within one group's values was 0.63 eV off, against 1.03 eV for predicting no change, but among the metal oxides alone it was hardly better than predicting no change. Barriers for electrons failed the same check (1.6 eV off, no better than no change), and oxynitrides, the interface's own dipole and the other properties are unchecked.", "properties": {"barrier for holes": {"bar": "missed, with an error in a change of 0.63 eV, where 0.5 was allowed and predicting no change gives 1.03", "least_change_taken_as_resolved": "0.65 eV"}}, "failed": {"barrier for electrons": "an error in a change of 1.63 eV, against a bar of 0.50 and 1.60 for predicting no change"}}, "known_limit": "Against 12 measured cases on GaN and SiC, ten of this method's conduction edges were within about 0.8 eV, as often high as low. MgO's was about 3 eV too low, and that of an oxide of Al and Ti 1.5 eV too high. So a change in the barrier for electrons between insulators was no better than predicting none.", "caveats": ["By our own rule, a cell is partly crystallised if its cations' strongest Bragg peak is over half a perfect crystal's. Glassy ones have 0.15 to 0.4 of it, and some lie between.", "The hybrid's gaps of these glasses can miss those of real films by about 2 eV either way. Silica's is 9.9 eV against a measured 8.9 (Afanas'ev and Stesmans, 2000), and MgO's barriers on GaN are 2.3 eV for holes and 0.1 for electrons, against a measured 1.2 and 2.8 (Supardan and colleagues, 2019)."], "quench_ps": 13.8, "partly_crystallised": false, "density_g_cm3": 3.502, "optical_permittivity_zz": 3.33, "gap_ev": {"r2scan": 2.628, "hse06": 3.565, "dielectric_dependent_pbe0": 4.705, "dielectric_dependent_pbe0_with_vibrations": 4.455}, "cations": {"Ca": {"anions_around": 4.939, "median_bond_angstrom": 2.339}, "Sr": {"anions_around": 5.227, "median_bond_angstrom": 2.506}}, "largest_force_left_ev_angstrom": 0.049, "structure_from_learned_potential": {"lattice_angstrom": [[12.537, 0.0, 0.0], [0.0, 12.537, 0.0], [0.0, 0.0, 12.537]], "sites_fractional": [["Sr", 0.9897, 0.1012, 0.0857], ["O", 0.9022, 0.2227, 0.7786], ["O", 0.6664, 0.2807, 0.8133], ["Sr", 0.7235, 0.1334, 0.2215], ["O", 0.4695, 0.7662, 0.3254], ["Ca", 0.5791, 0.6467, 0.0219], ["O", 0.6225, 0.0043, 0.841], ["O", 0.7518, 0.555, 0.4549], ["O", 0.5777, 0.8453, 0.6408], ["Sr", 0.8922, 0.9155, 0.2729], ["O", 0.7242, 0.4412, 0.9767], ["Ca", 0.0765, 0.4611, 0.5287], ["O", 0.8507, 0.0275, 0.5581], ["Sr", 0.7085, 0.8308, 0.785], ["Ca", 0.8516, 0.3956, 0.4688], ["Sr", 0.9537, 0.3437, 0.2527], ["Ca", 0.3162, 0.6709, 0.9416], ["Ca", 0.7025, 0.4183, 0.1533], ["Ca", 0.436, 0.1426, 0.4685], ["Ca", 0.5533, 0.2773, 0.6722], ["Ca", 0.8445, 0.6013, 0.3036], ["O", 0.3068, 0.6261, 0.7714], ["O", 0.6989, 0.5641, 0.7246], ["Ca", 0.8037, 0.3764, 0.724], ["O", 0.2431, 0.3294, 0.9129], ["O", 0.2116, 0.394, 0.6465], ["O", 0.5225, 0.3924, 0.4504], ["O", 0.2411, 0.5599, 0.0777], ["O", 0.9659, 0.6784, 0.0005], ["O", 0.6072, 0.0121, 0.0977], ["O", 0.1389, 0.0677, 0.4681], ["Ca", 0.823, 0.2874, 0.9326], ["Sr", 0.6181, 0.8512, 0.2228], ["O", 0.8088, 0.1587, 0.0458], ["O", 0.39, 0.0624, 0.9786], ["O", 0.2601, 0.8038, 0.5116], ["Ca", 0.9641, 0.1213, 0.4507], ["Ca", 0.0752, 0.6833, 0.4149], ["Ca", 0.8295, 0.7675, 0.0645], ["Sr", 0.9704, 0.8763, 0.5799], ["Sr", 0.0187, 0.831, 0.8961], ["Sr", 0.2459, 0.956, 0.0367], ["O", 0.2105, 0.5554, 0.4693], ["O", 0.8603, 0.4901, 0.1655], ["O", 0.1384, 0.0937, 0.9571], ["Ca", 0.523, 0.9155, 0.975], ["O", 0.4052, 0.9913, 0.5443], ["Ca", 0.3259, 0.6666, 0.4133], ["Sr", 0.0627, 0.3338, 0.7692], ["O", 0.1641, 0.1499, 0.7059], ["O", 0.4096, 0.2859, 0.1283], ["O", 0.7194, 0.3416, 0.5793], ["O", 0.9323, 0.4486, 0.6326], ["Ca", 0.2546, 0.2178, 0.0636], ["Ca", 0.1809, 0.2376, 0.5535], ["O", 0.0168, 0.8502, 0.3936], ["Sr", 0.5581, 0.5807, 0.3495], ["Ca", 0.5081, 0.0176, 0.6911], ["Ca", 0.3574, 0.4482, 0.5336], ["O", 0.4665, 0.5404, 0.9297], ["O", 0.4417, 0.7671, 0.0456], ["O", 0.1845, 0.7875, 0.9865], ["Ca", 0.8807, 0.5244, 0.9938], ["Ca", 0.764, 0.9955, 0.9777], ["O", 0.7694, 0.3107, 0.3126], ["Sr", 0.2274, 0.9815, 0.6135], ["O", 0.5327, 0.1781, 0.3228], ["O", 0.9981, 0.6861, 0.581], ["O", 0.2548, 0.0546, 0.2047], ["Ca", 0.3258, 0.4444, 0.7896], ["Ca", 0.8468, 0.602, 0.6094], ["O", 0.5966, 0.1302, 0.571], ["O", 0.4633, 0.622, 0.5259], ["Ca", 0.3651, 0.693, 0.1907], ["O", 0.9614, 0.1171, 0.2715], ["O", 0.2012, 0.7157, 0.2698], ["Sr", 0.1903, 0.4889, 0.2788], ["Ca", 0.6051, 0.4559, 0.8464], ["Ca", 0.4116, 0.4622, 0.0896], ["Sr", 0.4869, 0.6468, 0.7104], ["Ca", 0.4304, 0.337, 0.3073], ["Ca", 0.4507, 0.8247, 0.508], ["Ca", 0.6172, 0.4943, 0.5677], ["O", 0.1002, 0.8838, 0.7232], ["O", 0.859, 0.9446, 0.8176], ["O", 0.3762, 0.5222, 0.2818], ["Sr", 0.1649, 0.1848, 0.3116], ["Ca", 0.1325, 0.4234, 0.0145], ["O", 0.913, 0.9245, 0.0688], ["O", 0.1358, 0.3206, 0.1647], ["Ca", 0.1123, 0.6896, 0.1066], ["O", 0.9984, 0.5223, 0.3622], ["O", 0.9782, 0.3949, 0.9316], ["Sr", 0.682, 0.972, 0.499], ["Sr", 0.0228, 0.0648, 0.797], ["Ca", 0.2811, 0.1631, 0.8369], ["Sr", 0.5457, 0.1684, 0.9229], ["O", 0.0269, 0.2943, 0.4511], ["O", 0.718, 0.9744, 0.3224], ["Sr", 0.178, 0.7046, 0.6586], ["Sr", 0.1929, 0.911, 0.3522], ["O", 0.7825, 0.7515, 0.2299], ["O", 0.6766, 0.7958, 0.9726], ["Ca", 0.6467, 0.2629, 0.4358], ["Sr", 0.7662, 0.109, 0.7144], ["Sr", 0.4464, 0.0965, 0.1754], ["O", 0.4798, 0.4428, 0.6941], ["O", 0.4404, 0.1713, 0.7596], ["O", 0.5708, 0.5374, 0.1619], ["O", 0.3074, 0.2738, 0.4262]]}, "structure_after_r2scan": {"lattice_angstrom": [[12.418, 0.317, -0.027], [0.317, 12.424, 0.111], [-0.027, 0.111, 12.703]], "sites_fractional": [["Sr", 0.9938, 0.0952, 0.0845], ["O", 0.9042, 0.2196, 0.782], ["O", 0.6658, 0.2782, 0.8144], ["Sr", 0.7233, 0.1349, 0.2184], ["O", 0.4733, 0.7671, 0.3244], ["Ca", 0.58, 0.6447, 0.0186], ["O", 0.6228, 0.9984, 0.8429], ["O", 0.7465, 0.5491, 0.4556], ["O", 0.5883, 0.8425, 0.6392], ["Sr", 0.8987, 0.9174, 0.2731], ["O", 0.7151, 0.4404, 0.9802], ["Ca", 0.07, 0.4711, 0.5252], ["O", 0.8489, 0.0355, 0.5536], ["Sr", 0.7111, 0.8275, 0.79], ["Ca", 0.8487, 0.3828, 0.4743], ["Sr", 0.9513, 0.3426, 0.252], ["Ca", 0.3146, 0.6738, 0.9399], ["Ca", 0.6973, 0.4199, 0.1546], ["Ca", 0.4323, 0.1454, 0.4727], ["Ca", 0.5508, 0.2759, 0.673], ["Ca", 0.8415, 0.5949, 0.3059], ["O", 0.3018, 0.6297, 0.7712], ["O", 0.6949, 0.5547, 0.7231], ["Ca", 0.8023, 0.3755, 0.7239], ["O", 0.2365, 0.3349, 0.9103], ["O", 0.206, 0.3978, 0.6459], ["O", 0.5185, 0.3837, 0.4584], ["O", 0.2438, 0.5636, 0.0792], ["O", 0.9757, 0.6634, 0.9991], ["O", 0.6121, 0.0103, 0.0972], ["O", 0.1525, 0.0768, 0.4649], ["Ca", 0.8204, 0.2842, 0.9319], ["Sr", 0.6263, 0.8505, 0.2259], ["O", 0.8088, 0.1523, 0.0436], ["O", 0.3914, 0.0678, 0.9818], ["O", 0.2681, 0.8076, 0.5096], ["Ca", 0.9712, 0.1119, 0.4441], ["Ca", 0.0697, 0.6939, 0.4097], ["Ca", 0.8401, 0.7588, 0.0717], ["Sr", 0.9618, 0.875, 0.5904], ["Sr", 0.0215, 0.817, 0.888], ["Sr", 0.2537, 0.9549, 0.0397], ["O", 0.2064, 0.5675, 0.4747], ["O", 0.8512, 0.4935, 0.1634], ["O", 0.1415, 0.0968, 0.9564], ["Ca", 0.527, 0.9162, 0.9782], ["O", 0.4089, 0.9905, 0.5462], ["Ca", 0.3257, 0.6684, 0.4102], ["Sr", 0.0625, 0.3327, 0.7727], ["O", 0.1638, 0.1485, 0.7063], ["O", 0.4101, 0.2879, 0.1315], ["O", 0.7198, 0.3289, 0.5829], ["O", 0.9275, 0.4451, 0.6284], ["Ca", 0.254, 0.2217, 0.0614], ["Ca", 0.1743, 0.2401, 0.5528], ["O", 0.0214, 0.8719, 0.4082], ["Sr", 0.5585, 0.5762, 0.3526], ["Ca", 0.5101, 0.0158, 0.6908], ["Ca", 0.351, 0.4464, 0.533], ["O", 0.4642, 0.5434, 0.9305], ["O", 0.4381, 0.7724, 0.0418], ["O", 0.1826, 0.7939, 0.9868], ["Ca", 0.8709, 0.523, 0.9919], ["Ca", 0.7688, 0.9907, 0.9774], ["O", 0.7614, 0.3121, 0.3097], ["Sr", 0.229, 0.9775, 0.6116], ["O", 0.5308, 0.1728, 0.3286], ["O", 0.9888, 0.6817, 0.5741], ["O", 0.2565, 0.0583, 0.2027], ["Ca", 0.3187, 0.4461, 0.787], ["Ca", 0.8361, 0.601, 0.6045], ["O", 0.5943, 0.1277, 0.5741], ["O", 0.4658, 0.623, 0.526], ["Ca", 0.3732, 0.6933, 0.1903], ["O", 0.9645, 0.1199, 0.2668], ["O", 0.2011, 0.7247, 0.2691], ["Sr", 0.1902, 0.4928, 0.2778], ["Ca", 0.5998, 0.4521, 0.8469], ["Ca", 0.4102, 0.4641, 0.0885], ["Sr", 0.4834, 0.6455, 0.71], ["Ca", 0.4303, 0.338, 0.3107], ["Ca", 0.4576, 0.8215, 0.5057], ["Ca", 0.6115, 0.488, 0.5691], ["O", 0.1023, 0.877, 0.7183], ["O", 0.8636, 0.9378, 0.8115], ["O", 0.3769, 0.5235, 0.2893], ["Sr", 0.1687, 0.1932, 0.3101], ["Ca", 0.1249, 0.4362, 0.0134], ["O", 0.9202, 0.9156, 0.0687], ["O", 0.1346, 0.3307, 0.1632], ["Ca", 0.1152, 0.6978, 0.1085], ["O", 0.0047, 0.5314, 0.3541], ["O", 0.9715, 0.3928, 0.9313], ["Sr", 0.6826, 0.9713, 0.4976], ["Sr", 0.0292, 0.0609, 0.8003], ["Ca", 0.2814, 0.1635, 0.8381], ["Sr", 0.5465, 0.1655, 0.9221], ["O", 0.021, 0.294, 0.4459], ["O", 0.7214, 0.9754, 0.3217], ["Sr", 0.1794, 0.6976, 0.6433], ["Sr", 0.1995, 0.9171, 0.3533], ["O", 0.7996, 0.7551, 0.2376], ["O", 0.6854, 0.7887, 0.9779], ["Ca", 0.6478, 0.2539, 0.439], ["Sr", 0.7684, 0.1117, 0.7111], ["Sr", 0.4487, 0.0972, 0.178], ["O", 0.4753, 0.4439, 0.6956], ["O", 0.4404, 0.1716, 0.7607], ["O", 0.5636, 0.5477, 0.1634], ["O", 0.3006, 0.2853, 0.4256]]}, "run_times": ["r²SCAN and HSE06 on the channel's crystal in our DFT code (4 atoms): 11 s on 16 vCPUs (Intel Xeon).", "melt and quench of the insulator on the channel with PET-MAD, 10 runs (287 atoms): 620 to 2,067 s each on 16 vCPUs (AMD EPYC, Intel Xeon).", "r²SCAN relaxation of the stack in our DFT code, 10 runs (377 atoms): 573 to 1,447 s each on 16 vCPUs (AMD EPYC, Intel Xeon).", "melt, quench and vibrations of the glass with PET-MAD, on its energy's gradient, 6 runs (110 atoms): 2,946 to 3,278 s each on 4 vCPUs (AMD EPYC).", "r²SCAN relaxation of the glass in our DFT code, 6 runs (110 atoms): 135 to 673 s each on 16 vCPUs (AMD EPYC, Intel Xeon).", "levels of the glass in our DFT code, once with HSE06 and twice with dielectric-dependent PBE0, 6 runs (110 atoms): 306 to 727 s each on 16 vCPUs (AMD EPYC, Intel Xeon)."]}